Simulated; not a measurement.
{"formula": "Eu2VSbO7", "space_group": "Ima2", "property": "Mössbauer parameters", "of": {"nucleus": "121Sb"}, "method": {"name": "r²SCAN", "program": "dft", "known_error": "In our tests its isomer shifts missed 16 measured ones by 0.5 mm/s on average, and its quadrupole couplings missed 83 measured ones of various elements, three of them Sb's, by 10% in the median."}, "notes": ["The parameters are for atoms at rest. Velocities are for the γ ray of 37.13 keV. The coupling is eQVzz, for the ground level's tabulated quadrupole moment Q of −543 mb (Stone, IAEA, INDC(NDS)-0833, 2021).", "The hyperfine field rests on the calculated magnetic order, leaves out its orbital and dipolar parts, and isn't given as a value. At Sb in Pd₂MnSb it was 15% too large (Phys. Rev. C 13, OSTI 7362589).", "The isomer shift is against InSb, from the density at the nucleus by a straight line that is fitted to the measured shifts of 16 sites. In our tests that line put InSb itself at +0.47 mm/s, and not at zero. How well it ranks similar crystals hasn't been tested.", "Spin–orbit coupling is left out, which can move the gradients at and beside Eu and Sb. In our tests it moved some heavy elements' by next to nothing, and Bi's in Bi₂Se₃ by over half.", "The gradients are those of the magnetic state, whose order, uneven filling of the orbitals or slight distortion can give a site a gradient or an asymmetry that the structure's symmetry forbids.", "The remaining notes are on the crystal's structure and ground state.", "r²SCAN can make the volume of a compound of divalent Eu 5% too small. It also binds trivalent Eu too weakly, by about 0.6 eV for each Eu atom beyond its usual error, in our test against measurement.", "r²SCAN can give a metal moments that are too large, or that the real one lacks, and can choose the wrong order."], "caution": "The crystal's structure or ground state is in some doubt; see the notes after the results.", "structure": {"cell": {"a": 7.391, "b": 10.363, "c": 7.266}, "sites": [["Eu", "4a", 0, 0, 0], ["Eu", "4b", 0.25, 0.2496, 0.2504], ["V", "4b", 0.25, 0.7463, 0.7333], ["Sb", "4a", 0, 0, 0.5], ["O", "4b", 0.25, 0.0767, 0.5007], ["O", "4b", 0.25, 0.1231, -0.0002], ["O", "4b", 0.25, 0.6844, 0.5043], ["O", "8c", 0.0474, 0.6258, 0.8004], ["O", "8c", 0.0514, 0.625, 0.2]], "relaxed_in": "r²SCAN", "starting_structure": "a guess, made by putting other elements into another crystal's structure, and relaxing or resizing it with learned potentials"}, "values": {"sites": {"Sb": {"isomer_shift_mm_per_s": 7.77, "quadrupole_coupling_mm_per_s": -4.12, "Vzz_1e21_V_per_m2": 9.39, "asymmetry": 0.27, "Vzz_axis": "towards a neighbouring O", "contact_hyperfine_field_T": null}}}, "ground_state": {"method": "r²SCAN", "program": "dft", "energy_above_hull_meV_per_atom": 13, "magnetic_order": "ferromagnetic"}, "notes_on_the_results": {"notes": ["At Sb the calculation gives a contact hyperfine field of +33.7 T, counted as positive along the crystal's net spin moment.", "By Löwdin's projections, Sb's valence shell holds 0.98 s and 1.75 p electrons, of which the p orbital along the axis of Vzz holds 0.58 electrons, and the two across it 0.59 each on average. These counts move charge from anions to cations, so they compare only between sites with like neighbours, and to about 0.03 electron. In our tests an imbalance of under 0.2 electron followed the gradient poorly. In a few test crystals an s electron was worth about −19 mm/s of shift, and a p electron +1.", "The remaining notes are on the crystal's structure and ground state.", "Its Eu has a moment of about 6 μB, which marks it as trivalent, or nearly so. The real trivalent ion has no moment in its ground state, since its orbital moment, which is left out here, cancels its spin. r²SCAN also puts its one empty majority-spin 4f level at or just above the Fermi level, which closes any real gap or makes it far too narrow.", "The ground state's Fermi level lies about 0.1 eV above a gap of about 0.4 eV, with 2 electrons between them for every 22 atoms. r²SCAN puts europium's filled 4f states too high, which often closes a gap, and then makes its magnetic order unreliable. In that functional the crystal's electrons nearly fill whole bands, so the real one may well be a semiconductor."]}, "run_times": {"this_property": ["r²SCAN single point with electric field gradients, 2 runs (22 atoms, spin-polarised): 5.0 min (7×7×7 k-mesh) and 11 min (9×9×9 k-mesh) on 16 vCPUs (Intel Xeon).", "r²SCAN single point (22 atoms, 7×7×7 k-mesh, spin-polarised): 8.7 min on 16 vCPUs (Intel Xeon).", "Together these used 6.5 vCPU-hours."]}}